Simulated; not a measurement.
{"formula": "C7H12N12O4S", "space_group": "P-1", "property": "orbital make-up of the electronic states", "method": {"name": "r²SCAN+rVV10, with Löwdin's projections of the states", "program": "our DFT code", "known_error": "In our tests on 61 crystals, our DFT code and VASP agreed within 0.05 eV on a centre and 1 point on a share nine times in ten, but another choice of orbitals often changes a share by 10 to 60% of itself, and typically moves a centre by 0.1 eV, or by 0.3 for an early metal's d and 0.7 for a metal's p."}, "notes": ["Our DFT code projects the states on free atoms' orbitals, made orthogonal by Löwdin's method, and our own script averages over energy, so counts and shares are approximate.", "A shell's centre is the mean energy of the middle 80% of its filled states, over all its element's atoms, and its marks are the means around their 10% and 90% points. Its count includes its share of the bonds, so a formally empty shell has one too.", "Energies are from the valence-band top, and states are counted down to −12 eV. A shell may have gaps between its marks, so its centre is a mean and needn't be a level. Weight in a distant band can pull a mark far out, and the centre too.", "The shares of the highest filled and the lowest empty state are means over any states that are degenerate with them. Those within 0.3 eV can differ, since a flatter band nearby can outweigh that state.", "The rest of the states lies in shells that aren't named, such as most elements' outer s, or in no orbital, as between the atoms.", "The remaining notes are on the crystal's structure and ground state.", "In a crystal of molecules, the gap in r²SCAN+rVV10 was typically 35 to 45% narrower than by G₀W₀ in our tests."], "caution": "Some of these results are doubtful; see the notes after them.", "structure": {"cell": {"a": 7.162, "b": 7.681, "c": 13.054, "alpha": 81.56, "beta": 86.93, "gamma": 78.13}, "sites": [["C", "2i", 0.0037, 0.2487, 0.0244], ["C", "2i", 0.0481, 0.7503, 0.0802], ["C", "2i", 0.0754, 0.8046, 0.8805], ["C", "2i", 0.179, 0.3047, 0.1466], ["C", "2i", 0.2053, 0.5321, 0.5502], ["C", "2i", 0.2366, 0.8877, 0.8551], ["C", "2i", 0.3294, 0.8233, 0.4487], ["H", "2i", 0.0117, 0.208, 0.2735], ["H", "2i", 0.0985, 0.4813, 0.6023], ["H", "2i", 0.2193, 0.4701, 0.4793], ["H", "2i", 0.2556, 0.365, 0.9887], ["H", "2i", 0.2519, 0.9151, 0.6889], ["H", "2i", 0.3019, 0.8614, 0.0713], ["H", "2i", 0.2988, 0.968, 0.4241], ["H", "2i", 0.3418, 0.5094, 0.5876], ["H", "2i", 0.3509, 0.4163, 0.835], ["H", "2i", 0.3565, 0.7551, 0.3803], ["H", "2i", 0.4478, 0.7827, 0.5021], ["H", "2i", 0.4926, 0.5112, 0.8804], ["O", "2i", 0.1106, 0.8535, 0.6145], ["O", "2i", 0.2262, 0.2888, 0.3457], ["O", "2i", 0.3901, 0.4446, 0.8992], ["O", "2i", 0.4717, 0.4155, 0.3119], ["N", "2i", 0.036, 0.2308, 0.1939], ["N", "2i", 0.0445, 0.711, 0.2455], ["N", "2i", 0.0491, 0.3106, 0.8371], ["N", "2i", 0.1607, 0.3148, 0.0437], ["N", "2i", 0.1918, 0.7813, 0.2168], ["N", "2i", 0.1968, 0.8066, 0.1135], ["N", "2i", 0.3003, 0.9384, 0.7592], ["N", "2i", 0.3219, 0.3678, 0.1809], ["N", "2i", 0.3379, 0.356, 0.2835], ["N", "2i", 0.3437, 0.9359, 0.922], ["N", "2i", 0.4468, 0.0184, 0.7663], ["N", "2i", 0.4714, 0.016, 0.8642], ["S", "2i", 0.1203, 0.7683, 0.5149]], "relaxed_in": "r²SCAN+rVV10", "starting_structure": "a measured one from the Crystallography Open Database"}, "values": {"filled_shells": {"C 2p": {"electrons_per_atom": 2.5, "centre_eV": -5.55, "lower_mark_eV": -9.6, "upper_mark_eV": -1.9}, "H 1s": {"electrons_per_atom": 0.5, "centre_eV": -6.32, "lower_mark_eV": -10.4, "upper_mark_eV": -3.4}, "O 2p": {"electrons_per_atom": 4.7, "centre_eV": -3.48, "lower_mark_eV": -8.2, "upper_mark_eV": -0.9}, "N 2p": {"electrons_per_atom": 3.1, "centre_eV": -5.09, "lower_mark_eV": -10.3, "upper_mark_eV": -1.8}, "S 3p": {"electrons_per_atom": 2.7, "centre_eV": -4.17, "lower_mark_eV": -6.4, "upper_mark_eV": -0.3}}, "shares_within_0.3_eV_of_the_valence_band_top_percent": {"N 2p": 34, "C 2p": 27, "O 2p": 24, "S 3p": 9, "H 1s": 2, "the rest": 5}, "shares_within_0.3_eV_of_the_conduction_band_bottom_percent": {"N 2p": 51, "C 2p": 42, "O 2p": 3, "the rest": 3}, "shares_of_the_highest_filled_state_percent": {"O 2p": 31, "N 2p": 23, "C 2p": 22, "S 3p": 15, "H 1s": 3, "the rest": 7}, "shares_of_the_lowest_empty_state_percent": {"N 2p": 50, "C 2p": 46, "the rest": 3}}, "ground_state": {"method": "r²SCAN+rVV10", "program": "our DFT code", "energy_above_hull_meV_per_atom": 336, "magnetic_order": "none"}, "notes_on_the_results": {"notes": ["What a shell has below the lowest energy that is counted, as in the 2s bands of N, O and F, is left out, so its count can be short. That limit may run through a band here, so the marks and centres of H 1s and N 2p may depend on it."]}, "run_times": {"this_property": ["Our DFT code, r²SCAN+rVV10 single point with density of states (72 atoms, 48 k-points, 320-point k-mesh for the density of states): 2.2 min on 16 vCPUs (AMD EPYC)."]}}